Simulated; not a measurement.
{"formula": "Al2GeO4F2", "space_group": "Pnma", "property": "point defect", "of": {"defect": "F vacancy"}, "method": {"name": "r²SCAN supercell at one k-point, searched from several starting structures in PBEsol, corrected for its size, and set against HSE06's band edges", "program": "VASP 6.6.1, with our DFT code for the band edges and the permittivity, and pydefect 0.10.1 for the correction", "known_error": "Seven anion vacancies' levels were 0.6 eV from measured ones on average; formation energies were 0.5 eV off for Schottky and Frenkel pairs, nearly all in halides, and a like calculation of neutral oxygen vacancies was 0.8 eV off."}, "notes": ["Charges from +1 to −1 were calculated, in a supercell of 72 atoms whose images lie 9.5 Å apart. There, at one mean-value k-point, away from Γ, VASP relaxed seven defect structures with PBEsol, and then, with r²SCAN, the best at each charge that the defect held. A relaxation stops, often at its first step in the second functional, once it is predicted to gain under 4 meV more in the first or 8 meV in the second, and that gain is counted. One that runs out of steps may have up to 50 meV left. The size correction (after Kumagai and Oba) uses a static permittivity of 6.6 to 7.0 by axis.", "The remaining notes are on the crystal's structure and ground state.", "The gap in r²SCAN is typically 20 to 30% too narrow, by our tests."], "caution": "Some of these results are doubtful; see the notes after them.", "structure": {"cell": {"a": 8.988, "b": 8.529, "c": 4.758}, "sites": [["Al", "8d", 0.131, 0.082, 0.093], ["Ge", "4c", 0.4399, 0.25, 0.9003], ["O", "4c", 0.0345, 0.25, 0.2786], ["O", "4c", 0.2462, 0.25, 0.9563], ["O", "8d", 0.0088, 0.5838, 0.2063], ["F", "8d", 0.249, 0.5534, 0.8959]], "relaxed_in": "r²SCAN", "starting_structure": "a measured one from the Crystallography Open Database"}, "values": {"host_band_gap_eV": 6.47, "stable_charges": [1, 0, -1], "further_charges_may_be_stable": true, "transition_levels": [{"charges": "+1/0", "above_valence_band_eV": 5.39, "below_conduction_band_eV": 1.08}, {"charges": "0/-1", "above_valence_band_eV": 5.8, "below_conduction_band_eV": 0.66}], "formation_energy_with_fermi_level_at_valence_band_top_eV": {"+1": -2.32, "0": 3.07, "-1": 8.87}, "formation_energy_with_fermi_level_in_mid_gap_eV": 0.92, "growth_for_these_energies": {"favours_the_defect": "most", "chemical_potentials_from_elements_at_0_K_eV": {"F": -4.02}, "in_equilibrium_with": ["elemental Ge", "solid Al₂GeO₅ (structure by analogy)", "solid Al₂O₃ from the Materials Project"]}, "opposite_growth": {"chemical_potentials_from_elements_at_0_K_eV": {"F": -2.82}, "in_equilibrium_with": ["O₂ gas at 1000 K and 1 bar", "solid AlF₃ from the Materials Project", "solid GeO₂ from the Materials Project"], "adds_to_formation_energy_eV": 1.2}, "unpaired_electrons": {"+1": 0, "0": 1, "-1": 0}, "capture_of_a_carrier": {"charge_before": 0, "captures": "hole", "zero_phonon_line_eV": 5.39, "relaxation_energy_eV": 2.0, "mean_phonon_energy_meV": 62, "huang_rhys_factor": 32.5, "classical_barrier_to_nonradiative_capture_eV": 1.43, "emission_peak_if_radiative_eV": 3.39, "emission_width_at_300_K_eV": 0.91}}, "ground_state": {"method": "r²SCAN", "program": "our DFT code", "energy_above_hull_meV_per_atom": 0, "magnetic_order": "none"}, "notes_on_the_results": {"notes": ["Aligned by the mean electrostatic potential, HSE06's valence-band top lies 0.92 eV below r²SCAN's, and its conduction-band bottom 0.30 eV above r²SCAN's, whose gap is 5.25 eV with the supercell's settings. Unless it is said below, a deep level stays put while those edges move, so its depth changes by that edge's shift.", "At a charge of +1, its 2 nearest Al (at first 1.82 Å away) move about 0.25 Å outwards. At a charge of 0, with one unpaired electron and 47% of the atoms' spin on two Al and one O, its 2 nearest Al (at first 1.82 Å away) move about 0.05 Å inwards. At a charge of −1, its 2 nearest Al (at first 1.82 Å away) move about 0.4 Å inwards.", "At a charge of 0 the defect can capture a hole from the valence-band top, which frees 5.39 eV. The atoms then move, by 2.7 amu^½ Å in mass-weighted distance, and give 2.00 eV to phonons, so the emission peaks at 3.39 eV. Of that relaxation, 0.51 eV is the correction for the cell's size, mostly for the ions' polarisation beyond it. The motion and its forces are only those within the cell. By the forces that set off that motion, the phonons' mean energy is 62 meV, and so the Huang–Rhys factor is 32. That makes the band 0.83 eV wide at half its height in the cold, and 0.91 eV at 300 K. The two states' parabolas cross 1.4 eV up, which is the classical barrier to capture without light. Any error in HSE06's gap passes into these energies. Stiff modes rule the phonons' mean energy, so the Huang–Rhys factor is a lower bound. The hole is taken from its band's edge, though by this method it first traps itself in this crystal, by 0.92 eV, which would lower the zero-phonon line by as much. In our tests in GaN, this method's emission peaks were 0.15 to 0.9 eV too low.", "With the Fermi level at the conduction-band bottom, O on F's site and a distant vacancy of O together cost 1.6 eV less, so there this vacancy may turn into such a pair.", "F₂ and O₂ are taken as no richer than at 1000 K and 1 bar, and all else is at 0 K. With the Fermi level less than 2.32 eV above the valence-band top its energy is below zero, so it would form until it had pushed the Fermi level back.", "HSE06 often makes so wide a gap too narrow, by a few tenths of an eV or, in the widest, by over 2 eV, so levels may lie further from one edge or both than is given, and one just inside the true gap may be missed. The edges' error also passes into the formation energies of charged states, and of those with a shallow or localised carrier."]}, "run_times": {"this_property": ["Our DFT code, r²SCAN single point (36 atoms, 24 k-points): 13 s on 4 vCPUs (AMD EPYC).", "Our DFT code, HSE06 single point (36 atoms, 16 k-points): 64 s on 16 vCPUs (AMD EPYC).", "Our DFT code, r²SCAN single point with band energies (36 atoms, 54 k-points, bands at 4 k-points): 11 s on 16 vCPUs (AMD EPYC).", "Our DFT code, r²SCAN DFPT Γ-point phonons, permittivity and Born charges with their ground state (36 atoms, 24 k-points, further k-points of its own for the field's response): 81 s on 16 vCPUs (AMD EPYC).", "pydefect, finite-size charge corrections, 8 runs: 2 s each on 4 vCPUs (AMD EPYC), summing to 16 s.", "Its runs, timed or not, include those on the perfect crystal, and any on an element, but not those behind its hull of competing phases."]}}